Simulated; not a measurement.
{"formula": "Cu2V2O7", "space_group": "C2/c", "property": "band gap", "method": {"name": "HSE06, without phonons or spin–orbit coupling", "program": "dft", "known_error": "In our tests on nine magnetic oxides of copper, HSE06's gap was always wider than the measured one, by 1.4 eV on average."}, "notes": ["Excitations within a partly filled d shell can absorb light far below this gap.", "Coordinates of k are in the reciprocal axes of the conventional cell.", "The remaining notes are on the crystal's structure and ground state.", "r²SCAN can choose the wrong magnetic order, or give one to a crystal that really has none."], "values": {"band_gap_eV": 3.57, "gap_type": "indirect", "valence_top_at": "zone-boundary point k = (0, 1, 0)", "conduction_bottom_at": "zone-boundary point k = (0, 0, 0.5)", "least_direct_gap_eV": 3.7, "least_direct_gap_at": "zone-boundary point k = (0, 0, 0.5)", "sizes_of_the_largest_moments_within_atomic_spheres_μB": {"Cu": 0.76}}, "measured": ["The measured optical gap is 1.91 eV, at 0.11 GPa, at room temperature, by optical absorption, on a single crystal, taken here to be of the form with space group C2/c (Turnbull et al., Inorganic Chemistry, 2022).", "A measured optical gap includes the effect of vibrations, which usually narrow it, by as much as 1 eV in the widest gaps. The exciton's binding lowers it too, and only some calculations include that. It can lie above a calculated one where the gap is indirect or forbidden, or where it is read from a Tauc plot, which depends on the kind of transition that is assumed.", "Measured: band gap 2.22 eV (powder, diffuse reflectance).", "Measured on Cu2V2O7 (Fdd2): ordered moment 0.84 μB (for Cu, 5 K, neutron powder diffraction).", "Measured on Cu2V2O7 (Fdd2): ordered moment 0.93 μB (for Cu, neutron diffraction)."], "structure": {"cell": {"a": 7.75, "b": 7.951, "c": 10.087, "beta": 109.85}, "sites": [["Cu", "8f", 0.1888, 0.0714, 0.4856], ["V", "8f", 0.2211, 0.2799, 0.7861], ["O", "4e", 0, 0.6304, 0.25], ["O", "8f", 0.1236, 0.0899, 0.1026], ["O", "8f", 0.2261, 0.0955, 0.8633], ["O", "8f", 0.2396, 0.2511, 0.3731]], "relaxed_in": "r²SCAN", "starting_structure": "a measured one from the Crystallography Open Database"}, "ground_state": {"method": "r²SCAN", "program": "dft", "energy_above_hull_meV_per_atom": 0, "band_gap_eV": 1.36, "magnetic_order": "antiferromagnetic"}, "run_times": {"this_property": ["HSE06 single point with band energies (22 atoms, 30 k-points, bands at 3 k-points, spin-polarised): 5.2 min on 16 vCPUs (AMD EPYC)."]}}